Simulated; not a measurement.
{"formula": "NiF3", "space_group": "R-3", "property": "electric field gradients and quadrupole couplings", "method": {"name": "r²SCAN+U (U = 2.4 eV on Ni)", "program": "our DFT code", "known_error": "In our tests on 74 crystals, none a known magnet or with a U, 83 quadrupole couplings lay typically 10% from the measured ones, but small ones can be far off, and in four salts with nearly degenerate d orbitals Fe's Mössbauer splittings were mostly 1.6 to 3 times too large."}, "notes": ["The gradients are for atoms at rest. Vzz is the tensor's principal value of largest size. A coupling is the size of eQVzz/h, for the isotope's tabulated quadrupole moment Q (Stone, IAEA, INDC(NDS)-0833, 2021). A site's number counts its element's sites in the structure's order.", "The gradients are those of the magnetic state, whose order, uneven filling of the orbitals or slight distortion can give a site a gradient or an asymmetry that the structure's symmetry forbids. Where it makes a site's atoms differ, the largest is given. An NQR line leaves out the hyperfine field of that order, which would split it.", "The remaining notes are on the crystal's structure and ground state.", "In our tests on five chlorides and bromides, the gap in r²SCAN with a U was up to 1.5 eV too narrow. We have tested no fluoride, whose gap may be several eV too narrow.", "r²SCAN+U can choose the wrong magnetic order, or give one to a crystal that really has none."], "caution": "Some of these results are doubtful; see the notes after them.", "structure": {"cell": {"a": 4.778, "c": 13.001}, "sites": [["Ni", "3a", 0, 0, 0], ["Ni", "3b", 0, 0, 0.5], ["F", "18f", 0.0212, 0.3687, 0.2462]], "relaxed_in": "r²SCAN+U (U = 2.4 eV on Ni)", "starting_structure": "a calculated one from the Materials Project"}, "values": {"sites": {"Ni1": {"Vzz_1e21_V_per_m2": -0.74, "asymmetry": 0.0, "Vzz_axis": "along c", "isotope": "61Ni", "quadrupole_coupling_size_MHz": 2.91, "highest_NQR_line_MHz": 1.45}, "Ni2": {"Vzz_1e21_V_per_m2": 0.012, "asymmetry": 0.0, "Vzz_axis": "along c", "isotope": "61Ni", "quadrupole_coupling_size_MHz": 0.048, "highest_NQR_line_MHz": 0.024}, "F": {"Vzz_1e21_V_per_m2": 22.8, "asymmetry": 0.28}}}, "ground_state": {"method": "r²SCAN+U", "program": "our DFT code", "energy_above_hull_meV_per_atom": 0, "magnetic_order": "ferromagnetic"}, "notes_on_the_results": {"notes": ["By Löwdin's projections, Ni1's d orbitals hold 8.11 electrons, and dxy + dx²−y² − (dxz + dyz)/2 − dz² is 0.00, with z along the axis of Vzz; Ni2's d orbitals hold 7.84 electrons, and dxy + dx²−y² − (dxz + dyz)/2 − dz² is +0.01, with z along the axis of Vzz. These counts move charge from anions to cations, so they compare only between sites with like neighbours, and to about 0.03 electron. A positive imbalance makes Vzz more positive, but uneven p orbitals, which aren't counted, often outweigh it.", "The gradient at Ni1 and Ni2 is less sure than the known error says. In our repeats of gradients over 0.3 × 10²¹ V/m² that passed our other checks, our DFT code's and VASP's sizes differed by over a quarter at 17 of 48 sites of Ni and 12 of 44 of Ir, against 4% of all others."]}, "run_times": {"this_property": ["Our DFT code, r²SCAN+U single point with electric field gradients (8 atoms, 8×8×8 k-mesh, spin-polarised): 27 s on 4 vCPUs (AMD EPYC).", "Our DFT code, r²SCAN+U single point (8 atoms, 8×8×8 k-mesh, spin-polarised): 27 s on 4 vCPUs (AMD EPYC).", "Together these used 3.6 vCPU-minutes."]}}